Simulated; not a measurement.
{"formula": "Rb2CeCuCl8", "space_group": "P-1", "property": "orbital make-up of the electronic states", "method": {"name": "r²SCAN+U+rVV10 (U = 3 eV on Cu), with Löwdin's projections of the states", "program": "our DFT code", "known_error": "In our tests on eleven compounds of Cr to Ni, VASP's U, which acts on other orbitals than our DFT code's, gave the d states 1 to 9 points more of the valence edge, in one made the lowest empty state another band's, and moved the d states' centre up by up to 0.4 eV and the anion's p down by up to 0.6 in the five where those were compared, while another choice of orbitals often changes a share by 10 to 60% of itself."}, "notes": ["Our DFT code projects the states on free atoms' orbitals, made orthogonal by Löwdin's method, and our own script averages over energy, so counts and shares are approximate.", "A shell's centre is the mean energy of the middle 80% of its filled states, over all its element's atoms, and its marks are the means around their 10% and 90% points. Its count includes its share of the bonds, so a formally empty shell has one too.", "Energies are from the valence-band top, and states are counted down to −12 eV, or −17 for Rb 4p, Ce 5d and Cl 3p. A shell may have gaps between its marks, so its centre is a mean and needn't be a level. Weight in a distant band can pull a mark far out, and the centre too.", "The U lowers the filled states of the shell that it acts on and raises the empty ones, so these figures depend on its size.", "The shares of the highest filled and the lowest empty state are means over any states that are degenerate with them. Those within 0.3 eV can differ, since a flatter band nearby can outweigh that state.", "The rest of the states lies in shells that aren't named, such as most elements' outer s, or in no orbital, as between the atoms. Most metals' empty p shells aren't projected on, so their neighbours' counts and shares take in part of that weight.", "The d shell of Ce is wide enough to take in part of the neighbours' states, so its weight in the filled states can be too high.", "These states are calculated without spin–orbit coupling, which would split Ce 4f and Rb 4p.", "The remaining notes are on the crystal's structure and ground state.", "In our tests on five chlorides and bromides, the gap in r²SCAN with a U was up to 1.5 eV too narrow.", "r²SCAN+U+rVV10 can choose the wrong magnetic order, or give one to a crystal that really has none."], "caution": "The crystal's structure or ground state is in some doubt; see the notes after the results.", "structure": {"cell": {"a": 6.727, "b": 7.486, "c": 8.028, "alpha": 75.82, "beta": 72.17, "gamma": 73.27}, "sites": [["Rb", "2i", 0.3901, 0.3609, 0.3251], ["Ce", "1a", 0, 0, 0], ["Cu", "1b", 0, 0, 0.5], ["Cl", "2i", 0.1419, 0.6921, 0.5527], ["Cl", "2i", 0.2374, 0.0268, 0.205], ["Cl", "2i", 0.1849, 0.6434, 0.015], ["Cl", "2i", 0.2775, 0.0735, 0.6974]], "relaxed_in": "r²SCAN+U+rVV10 (U = 3 eV on Cu)", "starting_structure": "a calculated one from the Alexandria database"}, "values": {"filled_shells": {"Rb 4p": {"electrons_per_atom": 6.0, "centre_eV": -8.5, "lower_mark_eV": -8.6, "upper_mark_eV": -8.4}, "Ce 5d": {"electrons_per_atom": 2.0, "centre_eV": null, "lower_mark_eV": null, "upper_mark_eV": -1.5}, "Ce 4f": {"electrons_per_atom": 1.0, "centre_eV": -1.16, "lower_mark_eV": -1.7, "upper_mark_eV": -0.6}, "Cu 3d": {"electrons_per_atom": 9.3, "centre_eV": -3.19, "lower_mark_eV": -4.4, "upper_mark_eV": -1.4}, "Cl 3p": {"electrons_per_atom": 5.5, "centre_eV": -1.42, "lower_mark_eV": -2.9, "upper_mark_eV": -0.3}}, "shares_within_0.3_eV_of_the_valence_band_top_percent": {"Cl 3p": 92, "Cu 3d": 5, "Ce 4f": 1, "Ce 5d": 1, "the rest": 1}, "shares_within_0.3_eV_of_the_conduction_band_bottom_percent": {"Ce 4f": 94, "Cl 3p": 4, "Cu 3d": 2}, "shares_of_the_highest_filled_state_percent": {"Cl 3p": 96, "Cu 3d": 2, "Ce 5d": 1, "the rest": 1}, "shares_of_the_lowest_empty_state_percent": {"Ce 4f": 100}}, "ground_state": {"method": "r²SCAN+U+rVV10", "program": "our DFT code", "energy_above_hull_meV_per_atom": 62, "magnetic_order": "antiferromagnetic"}, "notes_on_the_results": {"notes": ["Part of Ce 5d lies far down, among the s bands, which pull its lower mark down to −13.9 eV, and can pull its centre too, which comes out at −4.05 eV, so neither is given as a value.", "The highest energy at which Rb 4p holds most of the states is −8.38 eV, and the next band begins 3.30 eV above that.", "The remaining notes are on the crystal's structure and ground state.", "The electrons with a U may settle in several states, and this is the lowest that a search found in this cell."]}, "run_times": {"this_property": ["Our DFT code, r²SCAN+U+rVV10 single point with density of states (24 atoms, 48 k-points, 320-point k-mesh for the density of states, spin-polarised): 4.1 min on 16 vCPUs (Intel Xeon)."]}}